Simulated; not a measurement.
{"series": "Selective deposition: Ge₂H₆ [digermane], with no inhibitor, on two surfaces. The first is bare Si(100), with buckled dimers (p(2×2)), and the second is each member in turn", "what_changes": "the second surface", "about": "These values are gathered from the members' own records, and the series may have further members that aren't given here. A pair of members is compared in the methods that have both. The methods disagree on it if two put it in opposite orders, each by more than any stated margin, and it's otherwise too close to tell if one is within that margin. Signs are counted likewise. A percentage is null where the mean size is within the margin. Agreement between methods doesn't show that they're right.", "quantities": [{"quantity": "log₁₀ of the precursor's uptake on the first surface over that on the second, at 250 °C", "methods_and_checks": ["Plane-wave PAW DFT, on periodic slabs. Learned potentials quenched any glass and proposed the poses and paths, and r²SCAN+rVV10 refined the lowest, so it gives the structures, bond lengths and charges. The other functionals' energies are single points on those structures, with hybrids only where the slab has a gap. A lower pose or path may exist, and only a few sorts of first reaction were searched. Rates are by transition-state theory, with the precursor at 10 Pa, and some vibrations only estimated. They can't exceed the collisions, so methods that reach that limit agree whatever their barriers. The precursor's uptake is how often an empty site gains it for at least a second. Where the bound molecule stays that long, every collision is assumed to count, less any that a calculated saddle before that state turns back. Otherwise it's the collisions times the chance of its likeliest reaction that leaves its central atom there. It has a range where a product can fall back or carry that atom off, or where the whole molecule, if it ignored its neighbours, would fill most sites but leaves within a second, as the further step that uses that state up takes a second or no time. Where r²SCAN+rVV10 has a by-product leave within that second, its calculated exit is the further step, and gives no range. A method that gives a member such a range has no value for it, so the tallies leave it out, and can overstate the agreement. An H that splits off on a metal is assumed not to return. rev-vdW-DF2 and optB88-vdW are close kin, so their agreement shows little. A star marks what is bound to the surface, and ·H a molecule or ligand that has taken up a hydrogen. This method's transition states missed our check against measurements: r²SCAN+rVV10 put 18 of 19, mostly of small molecules on silicon and metals, lower against the gas than experiments do, and was off by 0.38 eV on average (76% of their mean size, or 3.7 decades in a rate at 250 °C), and rev-vdW-DF2 by 0.30 eV (59%). A second check judged r²SCAN+rVV10's mean errors by pass marks that we fixed beforehand. Its measurements are mostly of small molecules, and its desorptions mostly of weakly bound ones, near 200 K. The 55 free-energy barriers to desorption from metals were 22% off, mostly too high, which passes, but is no better than guessing one value for all (rev-vdW-DF2 was 30% off, mostly too low, and misses). Without Au and Ag r²SCAN+rVV10's error is 32%, which would miss. The 31 on bare oxides and graphite were 18% off, which passes (rev-vdW-DF2 was 29% off, and misses). The 20 prefactors of desorption were 1.5 decades off, mostly too high, which only just passes, but is no better than guessing one value for all. The 16 free-energy barriers to a first reaction on metals were 26% off, mostly too low, which misses (rev-vdW-DF2 was 26% off, mostly too low, and misses). The 14 free-energy barriers to a layer's decomposition on metals were 51% off, mostly too high, which misses, and is no better than guessing one value for all (rev-vdW-DF2 was 50% off, and misses). The worst was four times too high, in a perfect layer that left its fragments no free site, and 3 more layers gave no value. The 10 chances that a precursor reacts at a collision were 4.2 decades off, too high in 8, which misses, and is no better than guessing one value for all (rev-vdW-DF2 was 4.0 decades off, too high in 8, and misses). About half of those references are our estimates from the dose that saturates a face, whereas the calculation is for its best site. The 12 chances that H₂ or CH₄ reacts at a collision with a metal were 1.6 decades off, too high in 12, which passes (rev-vdW-DF2 was 1.0 decades off, too high in 10, and passes). The 43 full layers' densities were 27% off, which misses. On metals the outcome was right for 42 of 43 molecules that react on heating, and 18 of 27 that leave whole, which misses. Another 5 of its slowest cases hadn't ended. No rate was checked for a precursor of Mo, Ru or Hf, on a native oxide, or for any precursor on a layer. Such calculations failed our test of whether they predict a measured selectivity. A kinetic rule, which we fixed beforehand, turned their energies into a call of growth on one surface, on the other, or with no selectivity. It was right for 22 of 50 published cases (44%), where always saying “no selectivity” is right for 25. Of the 25 selective cases it got 6 and had 3 backwards, and it called 9 of the other 25 selective. Where all the functionals agreed it was right for 19 of 38. On 24 further cases it got 11, as does that same guess. This tests the slabs, the energies and that rule together, and says nothing of any one energy's accuracy. The simpler comparisons of rates that are given here weren't tested themselves, and neither they nor the methods' agreement should be read as a forecast of whether or where a film grows. Each surface is one small, ideal patch, which is taken to stay as it is. A rate is that of the most reactive site that was found, however scarce, so a face with few such sites can seem as reactive as one with many. Steps, grain boundaries, dirt, later reactions, the precursor's decomposition in the gas and the growth of nuclei are left out, so a ratio of first steps' rates isn't a film's selectivity."], "members": [{"member": "amorphous Al₂O₃ with 7.2 OH per nm²", "note": "By r²SCAN+rVV10, on bare Si the precursor is taken up by reacting (Ge₂H₆ → GeH₂(GeH₃)* + H*), at about 10^4 s⁻¹. On Al₂O₃ the precursor is taken up by reacting (O–H* + Ge₂H₆ → O–GeH₂(GeH₃)* + H₂), at about 10^-8 s⁻¹. Its calculated uptake is at least tenfold faster on bare Si by all 4 methods. Its binding on bare Si has these doubts. Scissions were searched for within a row of dimers. One across the trough between two rows is given only if a pose fell that way, and its top might be lower, as one molecule's was by 0.25 eV. Its reaction on bare Si has these doubts. Its binding on Al₂O₃ has these doubts. One of the face's protons moved to, or well towards, another atom under the bound molecule. The binding includes that, and no barrier to it was searched for.", "r²SCAN+rVV10": 12.0, "rev-vdW-DF2": 12.3, "optB88-vdW": 10.9, "HSE06-D3(BJ)": 10.5}, {"member": "amorphous HfO₂ with 6.7 OH per nm²", "note": "By r²SCAN+rVV10, on bare Si the precursor is taken up by reacting (Ge₂H₆ → GeH₂(GeH₃)* + H*), at about 10^4 s⁻¹. On HfO₂ the precursor is taken up by reacting (O–H* + Ge₂H₆ → O–GeH₃* + GeH₄), at very roughly 10^-5 s⁻¹, or at about 10^-1 s⁻¹ if the product of another path (Ge₂H₆ → Ge₂H₅* + H*, with the H going to the face's O), which can fall back, is used up at once. On HfO₂ the top is approximate, so the rate is rough. On HfO₂ part of that reaction's way has no calculated top, so the rate may be too high. Its calculated uptake is at least tenfold faster on bare Si by all 4 methods. Its binding on bare Si has these doubts. Scissions were searched for within a row of dimers. One across the trough between two rows is given only if a pose fell that way, and its top might be lower, as one molecule's was by 0.25 eV. Its reaction on bare Si has these doubts. Its reaction on HfO₂ has these doubts. Its top is the highest structure on the lowest way through all that DFT's search calculated, and may be no true saddle. A stretch of that way, between two like minima, has no located saddle, and a higher one may lie there."}, {"member": "amorphous SiO₂ with 4.1 OH per nm²", "note": "By r²SCAN+rVV10, on bare Si the precursor is taken up by reacting (Ge₂H₆ → GeH₂(GeH₃)* + H*), at about 10^4 s⁻¹. On SiO₂ the precursor is taken up by reacting (O–H* + Ge₂H₆ → O–GeH₂(GeH₃)* + H₂), at under 10^-10 s⁻¹. Its calculated uptake is at least tenfold faster on bare Si by all 4 methods. Its binding on bare Si has these doubts. Scissions were searched for within a row of dimers. One across the trough between two rows is given only if a pose fell that way, and its top might be lower, as one molecule's was by 0.25 eV. Its reaction on bare Si has these doubts. ", "r²SCAN+rVV10": 16.1, "rev-vdW-DF2": 15.2, "optB88-vdW": 13.6, "HSE06-D3(BJ)": 16.1}, {"member": "amorphous Si₂N₂O with 1.7 NH₂, 3.4 OH and 3.4 NH per nm²", "note": "By r²SCAN+rVV10, on bare Si the precursor is taken up by reacting (Ge₂H₆ → GeH₂(GeH₃)* + H*), at about 10^4 s⁻¹. On Si₂N₂O the precursor is taken up by reacting (O–H* + Ge₂H₆ → O–GeH₂(GeH₃)* + H₂), at under 10^-10 s⁻¹. Its calculated uptake is at least tenfold faster on bare Si by all 4 methods. Its binding on bare Si has these doubts. Scissions were searched for within a row of dimers. One across the trough between two rows is given only if a pose fell that way, and its top might be lower, as one molecule's was by 0.25 eV. Its reaction on bare Si has these doubts. ", "r²SCAN+rVV10": 17.2, "rev-vdW-DF2": 16.7, "optB88-vdW": 15.2}, {"member": "amorphous Si₃N₄ with 4.3 NH₂ and 4.3 NH per nm²", "note": "By r²SCAN+rVV10, on bare Si the precursor is taken up by reacting (Ge₂H₆ → GeH₂(GeH₃)* + H*), at about 10^4 s⁻¹. On Si₃N₄ the precursor is taken up by reacting (N–H* + Ge₂H₆ → N–GeH₃* + GeH₄), at about 10^-10 s⁻¹, or at about 10^-3 s⁻¹ if the product of another path (Ge₂H₆ → Ge₂H₅* + H*, with the H going to the face's N, opening one of the face's Si–N bonds), which can fall back, is used up at once. Its calculated uptake is at least tenfold faster on bare Si by all 4 methods. Its binding on bare Si has these doubts. Scissions were searched for within a row of dimers. One across the trough between two rows is given only if a pose fell that way, and its top might be lower, as one molecule's was by 0.25 eV. Its reaction on bare Si has these doubts. "}, {"member": "dried amorphous SiO₂, with strained, exposed Si and 1.4 free OH per nm²", "note": "By r²SCAN+rVV10, on bare Si the precursor is taken up by reacting (Ge₂H₆ → GeH₂(GeH₃)* + H*), at about 10^4 s⁻¹. On dried SiO₂ the precursor is taken up by reacting (Ge₂H₆ → GeH₂(GeH₃)* + H*, opening one of the face's Si–O bonds), at about 10^-4 s⁻¹, or at about 10^-2 s⁻¹ if that product, which can fall back, is used up at once. Its calculated uptake is at least tenfold faster on bare Si by all 4 methods. Its binding on bare Si has these doubts. Scissions were searched for within a row of dimers. One across the trough between two rows is given only if a pose fell that way, and its top might be lower, as one molecule's was by 0.25 eV. Its reaction on bare Si has these doubts. ", "HSE06-D3(BJ)": 6.6}, {"member": "methylated amorphous SiO₂ (a model of SiOCH), with 2.8 Si–CH₃ and 1.4 OH per nm²", "note": "By r²SCAN+rVV10, on bare Si the precursor is taken up by reacting (Ge₂H₆ → GeH₂(GeH₃)* + H*), at about 10^4 s⁻¹. On SiOCH the precursor is taken up by reacting (O–H* + Ge₂H₆ → O–GeH₂(GeH₃)* + H₂), at under 10^-10 s⁻¹. Its calculated uptake is at least tenfold faster on bare Si by all 4 methods. Its binding on bare Si has these doubts. Scissions were searched for within a row of dimers. One across the trough between two rows is given only if a pose fell that way, and its top might be lower, as one molecule's was by 0.25 eV. Its reaction on bare Si has these doubts. ", "r²SCAN+rVV10": 18.6, "rev-vdW-DF2": 18.0, "optB88-vdW": 16.6, "HSE06-D3(BJ)": 17.8}], "agreement": {"margin": 1.0, "all methods": {"on_each_member's_sign": {"agree": 4, "disagree": 0}, "on_each_pair's_order": {"agree": 6, "disagree": 0}}, "rev-vdW-DF2 against r²SCAN+rVV10": {"on_each_member's_sign": {"agree": 4, "disagree": 0}, "on_each_pair's_order": {"agree": 6, "disagree": 0}, "mean_difference": -0.425, "mean_absolute_difference_as_percent_of_the_mean_size": 3.6, "mean_absolute_difference_in_changes_between_members_as_percent_of_their_mean_size": 17.7}, "optB88-vdW against r²SCAN+rVV10": {"on_each_member's_sign": {"agree": 4, "disagree": 0}, "on_each_pair's_order": {"agree": 6, "disagree": 0}, "mean_difference": -1.9, "mean_absolute_difference_as_percent_of_the_mean_size": 11.9, "mean_absolute_difference_in_changes_between_members_as_percent_of_their_mean_size": 20.1}, "HSE06-D3(BJ) against r²SCAN+rVV10": {"on_each_member's_sign": {"agree": 3, "disagree": 0}, "on_each_pair's_order": {"agree": 3, "disagree": 0}, "mean_difference": -0.767, "mean_absolute_difference_as_percent_of_the_mean_size": 4.9, "mean_absolute_difference_in_changes_between_members_as_percent_of_their_mean_size": 22.7}}}, {"quantity": "the precursor's binding energy on the first clean surface less that on the second, in eV, which is negative where the first binds it more strongly", "methods_and_checks": ["Plane-wave PAW DFT, on periodic slabs. Learned potentials quenched any glass and proposed the poses and paths, and r²SCAN+rVV10 refined the lowest, so it gives the structures, bond lengths and charges. The other functionals' energies are single points on those structures, with hybrids only where the slab has a gap. A lower pose or path may exist, and only a few sorts of first reaction were searched. This method's transition states missed our check against measurements: r²SCAN+rVV10 put 18 of 19, mostly of small molecules on silicon and metals, lower against the gas than experiments do, and was off by 0.38 eV on average (76% of their mean size, or 3.7 decades in a rate at 250 °C), and rev-vdW-DF2 by 0.30 eV (59%). A second check judged r²SCAN+rVV10's mean errors by pass marks that we fixed beforehand. Its measurements are mostly of small molecules, and its desorptions mostly of weakly bound ones, near 200 K. The 55 free-energy barriers to desorption from metals were 22% off, mostly too high, which passes, but is no better than guessing one value for all (rev-vdW-DF2 was 30% off, mostly too low, and misses). Without Au and Ag r²SCAN+rVV10's error is 32%, which would miss. The 31 on bare oxides and graphite were 18% off, which passes (rev-vdW-DF2 was 29% off, and misses). The 20 prefactors of desorption were 1.5 decades off, mostly too high, which only just passes, but is no better than guessing one value for all. The 16 free-energy barriers to a first reaction on metals were 26% off, mostly too low, which misses (rev-vdW-DF2 was 26% off, mostly too low, and misses). The 14 free-energy barriers to a layer's decomposition on metals were 51% off, mostly too high, which misses, and is no better than guessing one value for all (rev-vdW-DF2 was 50% off, and misses). The worst was four times too high, in a perfect layer that left its fragments no free site, and 3 more layers gave no value. The 10 chances that a precursor reacts at a collision were 4.2 decades off, too high in 8, which misses, and is no better than guessing one value for all (rev-vdW-DF2 was 4.0 decades off, too high in 8, and misses). About half of those references are our estimates from the dose that saturates a face, whereas the calculation is for its best site. The 12 chances that H₂ or CH₄ reacts at a collision with a metal were 1.6 decades off, too high in 12, which passes (rev-vdW-DF2 was 1.0 decades off, too high in 10, and passes). The 43 full layers' densities were 27% off, which misses. On metals the outcome was right for 42 of 43 molecules that react on heating, and 18 of 27 that leave whole, which misses. Another 5 of its slowest cases hadn't ended. No rate was checked for a precursor of Mo, Ru or Hf, on a native oxide, or for any precursor on a layer. These are calculated steps on ideal slabs, and no forecast of whether or where a film grows, even where the methods agree. A rule that we built on such steps called 22 of 50 published cases of selective deposition rightly (44%), where always saying “no selectivity” gets 25."], "members": [{"member": "amorphous Al₂O₃ with 7.2 OH per nm²", "note": "Its binding on bare Si has these doubts. Scissions were searched for within a row of dimers. One across the trough between two rows is given only if a pose fell that way, and its top might be lower, as one molecule's was by 0.25 eV. Its binding on Al₂O₃ has these doubts. One of the face's protons moved to, or well towards, another atom under the bound molecule. The binding includes that, and no barrier to it was searched for.", "r²SCAN+rVV10": -0.07, "rev-vdW-DF2": -0.15, "optB88-vdW": -0.07, "HSE06-D3(BJ)": -0.15}, {"member": "amorphous HfO₂ with 6.7 OH per nm²", "note": "Its binding on bare Si has these doubts. Scissions were searched for within a row of dimers. One across the trough between two rows is given only if a pose fell that way, and its top might be lower, as one molecule's was by 0.25 eV.", "r²SCAN+rVV10": -0.08, "rev-vdW-DF2": -0.17, "optB88-vdW": -0.08, "HSE06-D3(BJ)": -0.09}, {"member": "amorphous SiO₂ with 4.1 OH per nm²", "note": "Its binding on bare Si has these doubts. Scissions were searched for within a row of dimers. One across the trough between two rows is given only if a pose fell that way, and its top might be lower, as one molecule's was by 0.25 eV.", "r²SCAN+rVV10": -0.18, "rev-vdW-DF2": -0.15, "optB88-vdW": -0.04, "HSE06-D3(BJ)": -0.21}, {"member": "amorphous Si₂N₂O with 1.7 NH₂, 3.4 OH and 3.4 NH per nm²", "note": "Its binding on bare Si has these doubts. Scissions were searched for within a row of dimers. One across the trough between two rows is given only if a pose fell that way, and its top might be lower, as one molecule's was by 0.25 eV.", "r²SCAN+rVV10": -0.24, "rev-vdW-DF2": -0.26, "optB88-vdW": -0.19, "HSE06-D3(BJ)": -0.31}, {"member": "amorphous Si₃N₄ with 4.3 NH₂ and 4.3 NH per nm²", "note": "Its binding on bare Si has these doubts. Scissions were searched for within a row of dimers. One across the trough between two rows is given only if a pose fell that way, and its top might be lower, as one molecule's was by 0.25 eV.", "r²SCAN+rVV10": -0.21, "rev-vdW-DF2": -0.26, "optB88-vdW": -0.21, "HSE06-D3(BJ)": -0.26}, {"member": "dried amorphous SiO₂, with strained, exposed Si and 1.4 free OH per nm²", "note": "Its binding on bare Si has these doubts. Scissions were searched for within a row of dimers. One across the trough between two rows is given only if a pose fell that way, and its top might be lower, as one molecule's was by 0.25 eV.", "r²SCAN+rVV10": -0.19, "rev-vdW-DF2": -0.2, "optB88-vdW": -0.09, "HSE06-D3(BJ)": -0.23}, {"member": "methylated amorphous SiO₂ (a model of SiOCH), with 2.8 Si–CH₃ and 1.4 OH per nm²", "note": "Its binding on bare Si has these doubts. Scissions were searched for within a row of dimers. One across the trough between two rows is given only if a pose fell that way, and its top might be lower, as one molecule's was by 0.25 eV.", "r²SCAN+rVV10": -0.28, "rev-vdW-DF2": -0.25, "optB88-vdW": -0.15, "HSE06-D3(BJ)": -0.31}], "agreement": {"margin": 0.05, "all methods": {"on_each_member's_sign": {"agree": 6, "disagree": 0, "too_close_to_tell": 1}, "on_each_pair's_order": {"agree": 8, "disagree": 1, "too_close_to_tell": 12}}, "rev-vdW-DF2 against r²SCAN+rVV10": {"on_each_member's_sign": {"agree": 7, "disagree": 0}, "on_each_pair's_order": {"agree": 8, "disagree": 0, "too_close_to_tell": 13}, "mean_difference": -0.0271, "mean_absolute_difference_as_percent_of_the_mean_size": 24.8, "mean_absolute_difference_in_changes_between_members_as_percent_of_their_mean_size": 63.3}, "optB88-vdW against r²SCAN+rVV10": {"on_each_member's_sign": {"agree": 6, "disagree": 0, "too_close_to_tell": 1}, "on_each_pair's_order": {"agree": 9, "disagree": 1, "too_close_to_tell": 11}, "mean_difference": 0.06, "mean_absolute_difference_as_percent_of_the_mean_size": 33.6, "mean_absolute_difference_in_changes_between_members_as_percent_of_their_mean_size": 79.6}, "HSE06-D3(BJ) against r²SCAN+rVV10": {"on_each_member's_sign": {"agree": 7, "disagree": 0}, "on_each_pair's_order": {"agree": 13, "disagree": 0, "too_close_to_tell": 8}, "mean_difference": -0.0443, "mean_absolute_difference_as_percent_of_the_mean_size": 24.8, "mean_absolute_difference_in_changes_between_members_as_percent_of_their_mean_size": 31.6}}}]}